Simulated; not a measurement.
{"formula": "CrSnVO6", "space_group": "P4_2nm", "property": "lattice thermal conductivity", "of": {"temperature_K": 600}, "method": {"name": "the phonons' Boltzmann equation with three-phonon, four-phonon and isotope scattering but none by spins, and wave-like tunnelling between branches, on forces from r²SCAN+U", "program": "The DFT code, phono3py 4.13 and FourPhonon 1.3, with our own scripts for the force constants", "known_error": "In our test of r²SCAN near 300 K on 7 crystals with such strongly damped phonons, it was typically a factor of 1.4 from the measured value, and mostly too low. None of those was a metal or a magnet, or held hydrogen."}, "notes": ["The crystal is taken as perfectly ordered, and any mixing of its elements on one kind of site, as in a solid solution, would usually lower the conductivity, and greatly if their masses differ widely.", "The conductivity is a mean over directions, for the perfect lattice as it is at 0 K, whether or not that survives to this temperature.", "The force constants were fitted to the forces in 38 randomly displaced supercells, with Born charges found by perturbation theory with PBEsol+U, on the crystal as relaxed in that, with a U of 2.8 eV on Cr and 2.4 eV on V.", "The forces are those of the antiferromagnetic state that was calculated, at 0 K. Heat that the spins carry is left out, and so is their scattering of phonons. That scattering would lower the lattice's part, above all where the spins are disordered. In our test at 300 K, MnF₂, MnO and MnTe, and NiO and Fe₂O₃ with a U, came out at 0.7 to 1.4 times their measured conductivities, but Cr₂O₃ at 3.4 times.", "The strongest bonds set the cubic forces' share, which says little of a loosely held atom.", "The carriers' medians are weighted by the heat that each mode carries, and that of the free path needn't be the product of the other two. These medians follow whichever modes still carry the heat, so more scattering can raise them.", "Branches are counted from the lowest at each wavevector.", "The phonons' mesh has 405 wavevectors, and a listed mode's share of the heat is that of all its equivalent wavevectors together. The modes nearest Γ also stand for the longer waves that the mesh misses, so their shares, and those of the lowest frequencies, depend on the mesh.", "Tunnelling between branches is in the conductivity, and is left out of the shares of the heat and of the medians.", "The heat capacity and the diffusivity too are the vibrations' alone.", "Wavevectors q are in the reciprocal axes of the conventional cell.", "The values leave out spin–orbit coupling.", "The remaining notes are on the crystal's structure and ground state.", "In our tests on oxides, the gap in r²SCAN with a U missed measured ones by 0.5 eV on average, and was about as often too wide as too narrow.", "r²SCAN+U can choose the wrong magnetic order, or give one to a crystal that really has none."], "caution": "Some of these results are doubtful; see the notes after them.", "structure": {"cell": {"a": 4.593, "c": 8.989}, "sites": [["Cr", "2a", 0, 0, 0], ["Sn", "2a", 0, 0, 0.3316], ["V", "2a", 0, 0, 0.6664], ["O", "4c", 0.1848, 0.1848, 0.8247], ["O", "4c", 0.1958, 0.1958, 0.512], ["O", "4c", 0.2062, 0.2062, 0.1607]], "relaxed_in": "r²SCAN+U (U = 1 eV on Cr and 1 eV on V)", "starting_structure": "a calculated one from the Alexandria database"}, "values": {"conductivity_W_per_m_K": 4.1, "conductivity_by_axis_W_per_m_K": {"a": 4.0, "b": 4.0, "c": 4.3}, "isotopically_pure_conductivity_W_per_m_K": 4.1, "conductivity_in_100_nm_grains_W_per_m_K": 3.4, "frequency_below_which_heat_is_carried_in_100_nm_grains_cm-1": {"50%": 105, "90%": 299}, "percent_of_heat_by_the_lowest_three_branches_in_100_nm_grains": 55, "lattice_thermal_diffusivity_mm2_per_s": 1.1, "isochoric_heat_capacity_MJ_per_m3_K": 3.61, "heat_carriers": {"median_free_path_nm": 11, "median_speed_km_per_s": 3.8, "median_lifetime_ps": 2.4, "percent_of_heat_capacity_that_carries_half_the_heat": 0.62}, "frequency_below_which_heat_is_carried_cm-1": {"50%": 78, "90%": 273}, "percent_of_heat_by_frequency_cm-1": {"0 to 50": 29, "50 to 100": 29, "100 to 150": 18, "150 to 200": 6, "200 to 250": 5, "250 to 300": 4, "300 to 350": 3, "over 350": 5}, "percent_of_heat_by_branch": {"1": 30, "2": 19, "3": 15, "4": 5, "5": 8, "6": 2, "7 to 54": 22}, "modes_that_carry_the_most_heat": [{"branch": 1, "at": "q = (1/9, 0, 0)", "equivalent_wavevectors": 4, "frequency_cm-1": 35, "speed_km_per_s": 4.3, "lifetime_ps": 33, "percent_of_heat": 7.9}, {"branch": 1, "at": "q = (1/9, 0, 1/5)", "equivalent_wavevectors": 8, "frequency_cm-1": 46, "speed_km_per_s": 4.0, "lifetime_ps": 13, "percent_of_heat": 4.4}, {"branch": 3, "at": "q = (0, 0, 1/5)", "equivalent_wavevectors": 2, "frequency_cm-1": 67, "speed_km_per_s": 8.8, "lifetime_ps": 9.0, "percent_of_heat": 4.1}, {"branch": 3, "at": "q = (1/9, 0, 0)", "equivalent_wavevectors": 4, "frequency_cm-1": 56, "speed_km_per_s": 6.5, "lifetime_ps": 5.8, "percent_of_heat": 3.3}, {"branch": 1, "at": "q = (1/9, 1/9, 1/5)", "equivalent_wavevectors": 8, "frequency_cm-1": 45, "speed_km_per_s": 3.5, "lifetime_ps": 14, "percent_of_heat": 3.2}, {"branch": 1, "at": "q = (0, 0, 1/5)", "equivalent_wavevectors": 2, "frequency_cm-1": 32, "speed_km_per_s": 4.2, "lifetime_ps": 30, "percent_of_heat": 3.1}, {"branch": 2, "at": "q = (0, 0, 1/5)", "equivalent_wavevectors": 2, "frequency_cm-1": 32, "speed_km_per_s": 4.2, "lifetime_ps": 30, "percent_of_heat": 3.1}, {"branch": 2, "at": "q = (1/9, 0, 1/5)", "equivalent_wavevectors": 8, "frequency_cm-1": 58, "speed_km_per_s": 5.2, "lifetime_ps": 5.2, "percent_of_heat": 3.0}], "heat_capacity_weighted_anharmonic_linewidth_percent_of_frequency": 5.5, "cubic_forces_at_classical_thermal_displacements_percent_of_harmonic": 19, "four_phonon_percent_of_heat_carrying_phonons_scattering": 12, "tunnelling_percent_of_conductivity": 24}, "ground_state": {"method": "r²SCAN+U", "program": "dft", "energy_above_hull_meV_per_atom": 92, "magnetic_order": "antiferromagnetic"}, "notes_on_the_results": {"notes": ["The conductivity would be 11% higher without four-phonon scattering, and unchanged in the relaxation-time approximation.", "Our own correction for the longest sound waves, which phono3py's mesh samples poorly, gives 12% of the conductivity.", "The grains' walls are taken to scatter every phonon. The conductivity in grains includes 1.0 W/(m K) of tunnelling, which was calculated again with the walls' scattering added to the modes' widths.", "Tunnelling isn't calculated again for the mean values without four-phonon scattering and with one isotope of each element, but is held at 1.0 W/(m K).", "By the fitted force constants, the lowest optical mode at Γ is 82 cm⁻¹, moving the atoms mostly perpendicular to c, with 63% of its kinetic energy on Sn and 31% on V; and the lowest mode of the waves that double the cell, at M, is 68 cm⁻¹, moving the atoms mostly perpendicular to c, with 66% of its kinetic energy on Sn and 25% on V. A mode can be low because its atoms are heavy, so these shares needn't show which atom is held most loosely.", "At 600 K its phonons are strongly damped. Heat then also shifts their frequencies, which is left out, and can change the value by a third or more.", "A separate calculation of its harmonic spectrum, by frozen waves, found no imaginary mode at its own wavevectors."]}, "run_times": {"this_property": ["Drawing of randomly displaced supercells: 3 s on 4 vCPUs (AMD EPYC).", "r²SCAN+U single point, 44 runs (spin-polarised): from 39 s (108 atoms, 2×2×2 k-mesh) to 6.3 min (180 atoms, 12 k-points) on 16 vCPUs (AMD EPYC), summing to 83 min.", "PBEsol+U single point (36 atoms, 32 k-points, spin-polarised): 26 s on 4 vCPUs (AMD EPYC).", "PBEsol+U single point, 2 runs (36 atoms, spin-polarised): 21 s (128 k-points) and 21 s (147 k-points) on 16 vCPUs (AMD EPYC).", "PBEsol+U relaxation (36 atoms, 75 k-points, spin-polarised, 5 steps): 21 s on 16 vCPUs (AMD EPYC).", "PBEsol+U single point with band energies, 2 runs (36 atoms, 147 k-points, spin-polarised): 23 s (bands at 3 k-points) and 44 s (bands at 38 k-points) on 16 vCPUs (AMD EPYC).", "PBEsol+U DFPT permittivity and Born charges with their ground state (36 atoms, 147 k-points, further k-points of its own for the field's response, spin-polarised): 2.0 min on 16 vCPUs (AMD EPYC).", "phono3py and FourPhonon, phonon Boltzmann transport with three-phonon scattering and randomly sampled four-phonon processes, after a fit of force constants to given forces (18 atoms, 405 three-phonon q-points): 2.8 min on 16 vCPUs (AMD EPYC).", "Together these used 24 vCPU-hours."]}}